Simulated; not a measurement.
{"series": "The ions of BEtₙ, in the gas", "what_changes": "the number of Et ligands, n", "about": "These values are gathered from the members' own records, and the series may have further members that aren't given here. A pair of members is compared in the methods that have both. The methods disagree on it if two put it in opposite orders, each by more than any stated margin, and it's otherwise too close to tell if one is within that margin. Signs are counted likewise. A percentage is null where the mean size is within the margin. Agreement between methods doesn't show that they're right.", "quantities": [{"quantity": "the vertical ionisation energy, in eV", "methods_and_checks": ["Single points in PySCF, in a triple-zeta basis with diffuse functions (quadruple zeta for CCSD(T)), on ωB97X-D3(BJ) structures, with a shared spin–orbit shift and, unless the value is vertical, zero-point energy. A member may never have been made. The check that follows covers only the members that are marked as within it. On 58 measured vertical ionisation energies of main-group molecules (all closed-shell, and mostly halides, hydrides and organics), ωB97M-V is off by a mean of 0.14 eV (1.3%), which passes the limit of 3% that was set beforehand, as do its trends."], "members": [{"member": "BEt", "note": "It's within the check.", "ωB97M-V": 8.62, "PBE0-D3(BJ)": 8.35, "r²SCAN-D4": 8.18, "B2GP-PLYP-D3(BJ)": 8.43, "CCSD(T)": 8.67}, {"member": "BEt2", "ωB97M-V": 6.96, "PBE0-D3(BJ)": 7.15, "r²SCAN-D4": 7.2, "B2GP-PLYP-D3(BJ)": 7.08, "CCSD(T)": 7.11}, {"member": "BEt3", "note": "It's within the check.", "ωB97M-V": 10.03, "PBE0-D3(BJ)": 9.7, "r²SCAN-D4": 9.42, "B2GP-PLYP-D3(BJ)": 10.0, "CCSD(T)": 10.19}], "agreement": {"margin": 0.05, "all methods": {"on_each_member's_sign": {"agree": 3, "disagree": 0}, "on_each_pair's_order": {"agree": 3, "disagree": 0}}, "PBE0-D3(BJ) against ωB97M-V": {"on_each_member's_sign": {"agree": 3, "disagree": 0}, "on_each_pair's_order": {"agree": 3, "disagree": 0}, "mean_difference": -0.137, "mean_absolute_difference_as_percent_of_the_mean_size": 3.1, "mean_absolute_difference_in_changes_between_members_as_percent_of_their_mean_size": 16.9}, "r²SCAN-D4 against ωB97M-V": {"on_each_member's_sign": {"agree": 3, "disagree": 0}, "on_each_pair's_order": {"agree": 3, "disagree": 0}, "mean_difference": -0.27, "mean_absolute_difference_as_percent_of_the_mean_size": 5.0, "mean_absolute_difference_in_changes_between_members_as_percent_of_their_mean_size": 27.7}, "B2GP-PLYP-D3(BJ) against ωB97M-V": {"on_each_member's_sign": {"agree": 3, "disagree": 0}, "on_each_pair's_order": {"agree": 3, "disagree": 0}, "mean_difference": -0.0333, "mean_absolute_difference_as_percent_of_the_mean_size": 1.3, "mean_absolute_difference_in_changes_between_members_as_percent_of_their_mean_size": 10.1}, "CCSD(T) against ωB97M-V": {"on_each_member's_sign": {"agree": 3, "disagree": 0}, "on_each_pair's_order": {"agree": 3, "disagree": 0}, "mean_difference": 0.12, "mean_absolute_difference_as_percent_of_the_mean_size": 1.4, "mean_absolute_difference_in_changes_between_members_as_percent_of_their_mean_size": 3.6}}}, {"quantity": "the adiabatic ionisation energy, in eV", "methods_and_checks": ["Single points in PySCF, in a triple-zeta basis with diffuse functions (quadruple zeta for CCSD(T)), on ωB97X-D3(BJ) structures, with a shared spin–orbit shift and, unless the value is vertical, zero-point energy. A member may never have been made. Each ion has the lowest form that any start reached. Other isomers weren't searched for, and may lie lower. The check that follows covers only the members that are marked as within it. On 34 measured adiabatic ionisation energies of main-group molecules (mostly small hydrides, halides and alkyls, and none of Ga, In, Sn or Zn), ωB97M-V is off by a mean of 0.16 eV (1.6%), which passes the limit of 3% that was set beforehand, as do its trends."], "members": [{"member": "BEt", "note": "BEt⁺ has 1 new B–C contact at a bonding distance (1.81 Å). So this value isn't comparable with an intact ion's."}, {"member": "BEt2", "note": "It's within the check.", "ωB97M-V": 5.74, "PBE0-D3(BJ)": 5.92, "r²SCAN-D4": 5.97, "B2GP-PLYP-D3(BJ)": 5.84, "CCSD(T)": 5.93}, {"member": "BEt3", "note": "It's within the check.", "ωB97M-V": 9.11, "PBE0-D3(BJ)": 8.9, "r²SCAN-D4": 8.73, "B2GP-PLYP-D3(BJ)": 9.09, "CCSD(T)": 9.23}]}, {"quantity": "the peak of the total cross section for ionisation by electrons, in Å²", "methods_and_checks": ["The binary-encounter-Bethe (BEB) model, on PySCF's Hartree–Fock orbitals with its threshold moved to DFT's ionisation energy, or on G₀W₀'s levels from ωB97X-D3(BJ). Both have core potentials beyond Ne. On 13 measured peak cross sections of main-group molecules (etchants, CO2 and halides of Si, Ga, Ge and Sn), BEB on Hartree–Fock's levels is off by a mean of 1.54 Å² (20.6%), and it misses the limits that were set beforehand (20% in values, 50% in their differences, and 85% of those with the right sign). On those 13, BEB on G₀W₀'s levels is off by 22.7%, and misses the limits too. On 7 more (alcohols, oxides of nitrogen and C2H2), which are too few to judge, the two are off by 12.5% and 20.6%, or 16.1% and 19.5% with a rough value for SiMe4."], "members": [{"member": "BEt", "BEB on Hartree–Fock's levels": 7.7}, {"member": "BEt2", "BEB on Hartree–Fock's levels": 13.4, "BEB on G₀W₀'s levels": 14.6}, {"member": "BEt3", "BEB on Hartree–Fock's levels": 18.9, "BEB on G₀W₀'s levels": 20.6}]}, {"quantity": "the mean static electronic polarisability, in Å³", "methods_and_checks": ["ωB97M-V without its VV10 term, in PySCF, with all electrons in x2c-TZVPPall and diffuse functions. The polarisability is the electronic part alone, from the dipole in small static fields. The check that follows covers only the members that are marked as within it. On 16 measured polarisabilities (of hydrides, halides, three metallocenes and OsO4), ωB97M-V is off by a mean of 0.31 Å³ (3.6%), which passes the limit of 6% that was set beforehand, as do its trends."], "members": [{"member": "BEt", "ωB97M-V": 7.09}, {"member": "BEt2", "ωB97M-V": 10.9}, {"member": "BEt3", "ωB97M-V": 13.4}]}]}